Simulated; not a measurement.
{"formula": "Ca3MgP", "space_group": "P2_1/m", "property": "magnetic moments under pressure", "method": {"name": "r²SCAN+rVV10, from cells of slightly less and more volume with the shape and atoms relaxed, at 0 K", "program": "dft", "known_error": "In our tests of r²SCAN on three strongly magnetic metals, the net moment's fall with pressure was within 12% of the measured one in two of them, but three times too small in YFe₂, and in 29 crystals whose d ln m/d ln V was 1 or more, another meta-GGA found no magnetic order in half, and typically differed by a factor of two in the rest."}, "caution": "The crystal's structure or ground state is in some doubt; see the notes after the results.", "values": {"log_moment_slope_with_log_volume": 0.3, "hydrostatic_bulk_modulus_GPa": 32.3}, "structure": {"cell": {"a": 7.395, "b": 4.315, "c": 9.584, "beta": 99.95}, "sites": [["Ca", "2e", 0.0334, 0.25, 0.1552], ["Ca", "2e", 0.5393, 0.25, 0.156], ["Ca", "2e", 0.6646, 0.25, 0.6067], ["Mg", "2e", 0.1405, 0.25, 0.586], ["P", "2e", 0.7307, 0.25, 0.914]], "relaxed_in": "r²SCAN+rVV10", "starting_structure": "a calculated one from the Alexandria database"}, "ground_state": {"method": "r²SCAN+rVV10", "program": "dft", "energy_above_hull_meV_per_atom": 57, "magnetic_order": "ferromagnetic", "kind_of_order_is_decided_in_this_method": false}, "notes_on_the_results": {"notes": ["With 2% less and more volume (steps of 0.02 in ln V), and the shape and atoms relaxed, in the same magnetic order, the pressure changes by +0.67 and −0.62 GPa, which is a bulk modulus of 32.3 GPa. Each 1% of volume changes a by 0.26%, b by 0.38% and c by 0.36%, and the angles too.", "The integral of the spin density's size, which is 0.15 μB per atom, changes by −0.46% when squeezed and by +0.73% when stretched, so d ln m/d ln V is 0.30. The net moment changes by +0.015 and −0.020 μB per formula unit.", "The remaining notes are on the crystal's structure and ground state.", "The magnetic order is undecided, since the lowest states are too close to rank with confidence. DFT often gives a metal weak moments that the real one lacks, so this one's may not be real."]}, "run_times": {"this_property": ["r²SCAN+rVV10 relaxation in a fixed cell, 7 runs (10 atoms, 294 k-points, spin-polarised): from 66 s (3 steps) to 2.6 min (4 steps) on 16 vCPUs, summing to 11 min."]}}